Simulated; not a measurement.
{"material": "amorphous Bi₆₃Al₂₄Zn₁₃ oxide", "nominal_atomic_percent": {"Al": 9.86, "Bi": 25.87, "O": 58.93, "Zn": 5.34}, "how_its_cells_were_made": "The learned potential PET-MAD-S 1.6 cooled 6 melts of about 101 atoms (starting temperature 3800 to 4200 K) at 83 to 93 K/ps, with its pressure corrected to DFT's, to 45% of their starting temperature, and then to 300 K in a few ps. VASP, in r²SCAN+rVV10 without spin, then relaxed each glass's atoms and volume at 0 K. Springs kept the hot anions from pairing. So fast a quench leaves more disorder than a real glass has, and the composition may really crystallise or unmix.", "cell": "Number 2 of 6. One cell's values scatter about the glass's.", "atoms_in_the_cell": {"Al": 10, "Bi": 26, "O": 60, "Zn": 6}, "structure": {"method": "A learned potential's quench, last relaxed in r²SCAN+rVV10 by our DFT code.", "cubic_cell_side_angstrom": 11.821, "positions_angstrom": {"Al": [[4.0, 11.67, 10.03], [7.83, 4.74, 9.96], [0.91, 10.97, 10.47], [11.51, 8.66, 8.96], [2.0, 6.07, 11.79], [4.15, 6.27, 2.54], [1.64, 8.09, 2.76], [5.47, 6.89, 9.31], [2.04, 10.13, 7.95], [11.69, 11.82, 5.82]], "Bi": [[3.26, 8.92, 0.25], [4.42, 2.09, 4.26], [6.9, 5.04, 3.69], [10.57, 1.43, 11.66], [11.21, 5.18, 10.01], [9.92, 5.34, 6.08], [1.11, 5.46, 4.65], [2.75, 11.06, 5.08], [11.37, 8.66, 5.79], [2.22, 6.36, 8.67], [6.85, 7.29, 0.89], [6.64, 1.58, 9.07], [9.85, 2.27, 4.19], [8.73, 10.67, 2.41], [1.83, 2.63, 10.06], [9.79, 2.36, 7.74], [3.55, 1.23, 1.13], [4.48, 7.24, 5.6], [5.32, 9.94, 2.9], [0.76, 11.18, 2.12], [7.99, 7.74, 7.86], [7.42, 2.28, 1.02], [8.99, 10.81, 8.9], [5.57, 10.2, 7.19], [0.94, 3.82, 1.77], [4.83, 4.52, 11.74]], "O": [[11.46, 10.34, 9.47], [0.41, 5.28, 0.27], [5.69, 5.26, 1.83], [2.14, 2.82, 0.35], [10.02, 8.06, 1.02], [7.08, 9.4, 1.03], [2.37, 4.8, 10.32], [5.3, 2.42, 1.21], [7.69, 6.88, 2.91], [8.2, 3.27, 9.04], [5.15, 11.61, 8.72], [1.21, 11.2, 6.82], [4.73, 9.18, 4.77], [10.41, 8.27, 7.65], [9.24, 5.65, 10.57], [0.71, 11.73, 4.27], [6.93, 4.11, 11.32], [1.65, 7.55, 1.04], [2.82, 9.57, 2.34], [5.93, 8.46, 8.51], [2.88, 2.46, 2.9], [6.95, 5.97, 9.05], [4.42, 0.19, 3.38], [2.36, 7.31, 10.51], [4.63, 10.92, 11.5], [7.74, 3.15, 2.87], [10.62, 11.54, 1.28], [4.84, 5.65, 4.14], [11.28, 7.65, 10.35], [0.33, 6.86, 3.35], [11.05, 4.44, 4.53], [7.96, 9.91, 7.22], [8.92, 3.24, 5.94], [3.48, 9.79, 7.06], [3.16, 5.48, 1.23], [11.16, 2.5, 1.52], [7.56, 0.07, 10.32], [7.34, 9.95, 4.11], [0.11, 6.4, 6.22], [4.97, 7.76, 1.88], [1.27, 8.58, 8.19], [7.27, 0.15, 1.55], [7.89, 0.81, 7.61], [3.72, 1.5, 10.55], [11.03, 1.6, 5.93], [4.22, 6.33, 8.23], [2.88, 7.1, 3.6], [10.41, 10.65, 6.09], [0.22, 9.27, 2.8], [10.63, 4.38, 7.81], [3.4, 1.11, 5.79], [5.17, 6.68, 11.03], [6.62, 7.27, 5.85], [2.44, 10.93, 9.51], [9.72, 7.99, 4.64], [8.9, 0.32, 4.11], [1.23, 9.94, 0.02], [11.38, 3.08, 10.37], [0.69, 0.77, 11.03], [8.51, 8.84, 9.76]], "Zn": [[8.53, 10.9, 5.56], [10.43, 7.72, 2.83], [7.74, 8.09, 4.49], [11.8, 8.37, 0.32], [9.39, 7.66, 11.05], [6.58, 10.91, 11.74]]}}, "density": {"method": "The volume that VASP's r²SCAN+rVV10 gave after the learned potential's quench.", "known_error": "It was 4% from the measured density (root mean square) in 45 oxide glasses and dense films.", "g_per_cm3": 7.09}, "thermal_conductivity": {"method": "Calculated by the harmonic theory of Allen and Feldman, in r²SCAN+rVV10 without spin, by our plane-wave PAW DFT code. That relaxed the cell's atoms again at its volume, to 0.003 eV/Å, and found its force constants by perturbation theory, at 500 eV and Γ. They were interpolated to 4×4×4 wavevectors, with the long-ranged forces of the Born charges. A mode's diffusivity sums its couplings to the others by the heat flux, and we gave that sum's delta function a Gaussian's standard deviation of 0.9 meV, which is four spacings of the lower half of the modes. The modes have Bose–Einstein statistics, and the structure is frozen at every temperature. Anharmonicity, the long free paths of sound waves, any electrons' heat and a film's interfaces are left out.", "known_error": "It usually reads low, and it failed its check on films. For about 55 bulk oxide glasses at room temperature, it gave a median 0.8 of the measured value, and 0.65 to 1.1 for eight in ten. About a quarter of those were measured as diffusivities, which we multiplied by our own heat capacities. For 19 oxide and nitride films the median was 0.8 too, but that range was 0.5 to 1.6, and it predicted the changes between one laboratory's films no better than assuming none. In–Zn and In–Ga–Zn oxides read 0.45 to 0.75, and no oxide of Hf or Zr could be checked. Other temperatures are nearly unchecked, and the cold values can be much lower still, as Si₃N₄'s was at 100 K.", "at_300_k_w_per_m_k": 0.498, "along_x_y_and_z_at_300_k_w_per_m_k": [0.502, 0.529, 0.462], "by_temperature_w_per_m_k": {"100 K": 0.261, "150 K": 0.354, "200 K": 0.42, "250 K": 0.466, "300 K": 0.498, "400 K": 0.536, "500 K": 0.557, "600 K": 0.569}}, "dielectric_response": {"method": "Perturbation theory in r²SCAN+rVV10 by our DFT code, on a shifted 2×2×2 mesh, with the ions' part from the harmonic modes at Γ. One soft mode can dominate that part in a cell.", "known_error": "These weren't themselves checked against measurements. In 356 oxide cells both constants were a median 2% above those of a method in VASP, whose static constant erred by about 25% against measured oxides. That one was 1.6 to 1.8 times too high for five of nine films with much La or Zr, and only 0.4 to 0.6 of the four highest measured constants, those of Nb₂O₅, SrTa₂O₆, LaLuO₃ and a bismuth borate.", "electronic_dielectric_constant": 4.53, "static_dielectric_constant": 20.7, "mean_born_charges_e": {"Al": 2.85, "Bi": 3.79, "O": -2.33, "Zn": 2.19}}, "run_times": ["r²SCAN+rVV10 relaxation, perturbation theory with a field and Allen–Feldman sums in our DFT code (102 atoms): 735 s on 16 vCPUs (AMD EPYC)."]}